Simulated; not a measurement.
{"formula": "CaGa2O4", "space_group": "Pnma", "property": "phonon spectrum", "method": {"name": "harmonic phonons by finite displacements in r²SCAN", "program": "The DFT code for the forces and phonopy 4.13 for the interpolation, with our own scripts for the force constants and sums", "known_error": "In our tests of r²SCAN on insulators without moments, the highest optical frequency at Γ, without any longitudinal shift, was typically 1.3% from the measured one (91 crystals) and the entropy at 298 K 1.2% (62), with nine in ten within about 6 and 4%, but one soft polar mode was 30% too low."}, "notes": ["The force constants are from frozen waves at 10 distinct wavevectors, on a superlattice that is at least 11 Å across.", "The LO–TO splitting is from Born charges and ε∞ found by perturbation theory with r²SCAN.", "The sums over the modes are given whether or not the crystal survives to each temperature, and leave out anharmonicity and thermal expansion.", "An instability between the calculated wavevectors could be missed, as could a weak one to a uniform strain.", "The Debye temperature is that of a Debye spectrum with the same mean frequency, and can lie far from the usual one, which rests on the sound waves.", "The dispersion's lines are in the reciprocal axes of the conventional cell, and run from Γ up to the wave that doubles the primitive cell. A point with * is interpolated, which is least sure for the lowest branches, and can make a real mode imaginary. At ζ = 0 the longitudinal modes have their shift for that direction.", "Wavevectors q are in the reciprocal axes of the conventional cell.", "The remaining notes are on the crystal's structure and ground state.", "A real form can lie above another if it is made at high pressure or temperature. DFT can also misrank two forms, as r²SCAN puts rutile above anatase, and hcp Co above bcc.", "The gap in r²SCAN is typically 20 to 30% too narrow, by our tests."], "structure": {"cell": {"a": 9.115, "b": 2.984, "c": 10.565}, "sites": [["Ca", "4c", 0.2426, 0.25, 0.1547], ["Ga", "4c", 0.0645, 0.25, 0.3885], ["Ga", "4c", 0.0821, 0.25, 0.8959], ["O", "4c", 0.0818, 0.25, 0.5721], ["O", "4c", 0.2958, 0.25, 0.8394], ["O", "4c", 0.3824, 0.25, 0.5222], ["O", "4c", 0.4732, 0.25, 0.2836]], "relaxed_in": "r²SCAN", "starting_structure": "a calculated one from the Materials Project"}, "values": {"has_imaginary_modes": false, "highest_frequency_cm-1": 679, "optical_frequencies_at_gamma_cm-1": [98, 113, 119, 124, 124, 126, 129, 138, 147, 154, 158, 165, 165, 167, 174, 177, 180, 181, 181, 210, 213, 217, 231, 247, 270, 274, 274, 282, 291, 299, 303, 305, 314, 320, 321, 322, 323, 332, 342, 344, 344, 345, 347, 352, 355, 365, 372, 377, 381, 382, 390, 391, 395, 403, 425, 435, 435, 445, 447, 450, 452, 459, 475, 481, 483, 484, 496, 503, 556, 567, 575, 592, 608, 616, 636, 643, 645, 654, 655, 669, 679], "frequencies_at_zone_boundary_cm-1": {"q = (0, 0, 1/2)": [64, 64, 65, 65, 117, 117, 118, 118, 139, 139, 143, 143, 149, 149, 157, 157, 163, 163, 168, 168, 179, 179, 212, 212, 237, 237, 264, 264, 269, 269, 288, 288, 296, 296, 308, 308, 322, 322, 327, 327, 337, 337, 344, 344, 348, 348, 368, 368, 368, 368, 376, 376, 404, 404, 408, 408, 421, 421, 425, 425, 442, 442, 464, 464, 476, 476, 481, 481, 496, 496, 564, 564, 576, 576, 612, 612, 640, 640, 644, 644, 661, 661, 679, 679], "q = (1/2, 0, 0)": [69, 69, 77, 77, 116, 116, 129, 129, 132, 132, 136, 136, 148, 148, 154, 154, 172, 172, 180, 180, 180, 180, 208, 208, 237, 237, 244, 244, 270, 270, 277, 277, 305, 305, 315, 315, 326, 326, 333, 333, 337, 337, 342, 342, 352, 352, 362, 362, 366, 366, 379, 379, 391, 391, 398, 398, 435, 435, 442, 442, 450, 450, 461, 461, 463, 463, 479, 479, 525, 525, 542, 542, 584, 584, 616, 616, 634, 634, 647, 647, 653, 653, 674, 674], "q = (1/2, 0, 1/2)": [86, 86, 94, 94, 95, 95, 98, 98, 142, 142, 153, 153, 162, 162, 164, 164, 175, 175, 178, 178, 179, 179, 193, 193, 218, 218, 231, 231, 271, 271, 282, 282, 316, 316, 322, 322, 326, 326, 326, 326, 334, 334, 341, 341, 352, 352, 362, 362, 366, 366, 379, 379, 401, 401, 412, 412, 418, 418, 431, 431, 459, 459, 462, 462, 467, 467, 474, 474, 523, 523, 542, 542, 585, 585, 612, 612, 635, 635, 645, 645, 663, 663, 671, 671], "q = (0, 1/2, 1/2)": [150, 150, 158, 158, 166, 166, 170, 170, 190, 190, 191, 191, 195, 195, 205, 205, 227, 227, 228, 228, 242, 242, 248, 248, 278, 278, 288, 288, 302, 302, 316, 316, 329, 329, 330, 330, 334, 334, 338, 338, 349, 349, 351, 351, 376, 376, 377, 377, 383, 383, 408, 408, 410, 410, 428, 428, 433, 433, 454, 454, 457, 457, 480, 480, 518, 518, 532, 532, 548, 548, 562, 562, 575, 575, 587, 587, 605, 605, 613, 613, 621, 621, 629, 629], "q = (0, 1/2, 0)": [150, 150, 158, 158, 168, 168, 170, 170, 186, 186, 188, 188, 196, 196, 206, 206, 227, 227, 233, 233, 244, 244, 247, 247, 275, 275, 290, 290, 307, 307, 314, 314, 318, 318, 330, 330, 332, 332, 340, 340, 352, 352, 354, 354, 371, 371, 377, 377, 384, 384, 399, 399, 407, 407, 432, 432, 443, 443, 459, 459, 474, 474, 485, 485, 492, 492, 530, 530, 538, 538, 565, 565, 586, 586, 595, 595, 605, 605, 605, 605, 621, 621, 630, 630], "q = (1/2, 1/2, 1/2)": [154, 154, 154, 154, 164, 164, 164, 164, 194, 194, 194, 194, 202, 202, 202, 202, 224, 224, 224, 224, 246, 246, 246, 246, 285, 285, 285, 285, 309, 309, 309, 309, 323, 323, 323, 323, 338, 338, 338, 338, 348, 348, 348, 348, 372, 372, 372, 372, 396, 396, 396, 396, 424, 424, 424, 424, 450, 450, 450, 450, 473, 473, 473, 473, 515, 515, 515, 515, 560, 560, 560, 560, 580, 580, 580, 580, 611, 611, 611, 611, 625, 625, 625, 625], "q = (1/2, 1/2, 0)": [155, 155, 155, 155, 167, 167, 167, 167, 186, 186, 186, 186, 203, 203, 203, 203, 228, 228, 228, 228, 249, 249, 249, 249, 282, 282, 282, 282, 308, 308, 308, 308, 320, 320, 320, 320, 337, 337, 337, 337, 351, 351, 351, 351, 374, 374, 374, 374, 385, 385, 385, 385, 431, 431, 431, 431, 457, 457, 457, 457, 477, 477, 477, 477, 505, 505, 505, 505, 553, 553, 553, 553, 595, 595, 595, 595, 602, 602, 602, 602, 625, 625, 625, 625]}, "dispersion_cm-1": {"(ζ, 0, 0)": {"ζ = 0": [0, 0, 0, 98, 113, 119, 124, 124, 126, 129, 138, 148, 154, 158, 165, 165, 167, 174, 177, 180, 181, 181, 210, 213, 217, 231, 247, 270, 274, 282, 291, 297, 299, 305, 314, 320, 321, 322, 323, 330, 332, 342, 344, 344, 345, 347, 352, 355, 365, 372, 381, 382, 390, 391, 395, 403, 421, 435, 435, 445, 447, 450, 452, 459, 475, 481, 483, 484, 496, 503, 556, 567, 575, 592, 608, 616, 636, 636, 644, 645, 654, 655, 669, 679], "ζ = 1/4*": [36, 39, 67, 93, 109, 113, 121, 122, 128, 131, 140, 147, 154, 154, 155, 167, 168, 176, 177, 181, 187, 187, 195, 207, 226, 237, 241, 263, 269, 275, 283, 294, 302, 304, 310, 320, 324, 325, 329, 331, 336, 338, 342, 343, 348, 352, 353, 363, 368, 369, 376, 381, 389, 394, 394, 402, 426, 437, 445, 445, 450, 451, 451, 451, 474, 475, 476, 482, 510, 513, 550, 556, 580, 590, 608, 624, 627, 639, 645, 646, 653, 654, 670, 677], "ζ = 1/2": [69, 69, 77, 77, 116, 116, 129, 129, 132, 132, 136, 136, 148, 148, 154, 154, 172, 172, 180, 180, 180, 180, 208, 208, 237, 237, 244, 244, 270, 270, 277, 277, 305, 305, 315, 315, 326, 326, 333, 333, 337, 337, 342, 342, 352, 352, 362, 362, 366, 366, 379, 379, 391, 391, 398, 398, 435, 435, 442, 442, 450, 450, 461, 461, 463, 463, 479, 479, 525, 525, 542, 542, 584, 584, 616, 616, 634, 634, 647, 647, 653, 653, 674, 674]}, "(0, ζ, 0)": {"ζ = 0": [0, 0, 0, 98, 113, 119, 124, 124, 126, 130, 138, 147, 154, 158, 165, 165, 167, 174, 178, 180, 181, 181, 210, 213, 217, 231, 247, 270, 274, 274, 282, 291, 299, 303, 305, 314, 321, 321, 323, 324, 332, 342, 344, 345, 347, 352, 355, 363, 372, 377, 381, 382, 390, 391, 395, 403, 425, 435, 435, 445, 445, 447, 450, 459, 475, 481, 483, 484, 496, 503, 556, 567, 575, 592, 608, 616, 636, 643, 645, 653, 654, 655, 669, 679], "ζ = 1/4*": [105, 112, 135, 140, 142, 158, 159, 161, 165, 175, 180, 181, 187, 189, 198, 198, 207, 210, 226, 238, 240, 246, 248, 255, 259, 263, 269, 274, 279, 283, 284, 286, 294, 294, 297, 300, 305, 307, 307, 311, 338, 347, 347, 351, 358, 360, 379, 380, 385, 394, 397, 403, 405, 410, 412, 428, 435, 444, 446, 454, 457, 463, 464, 476, 477, 504, 506, 528, 532, 533, 552, 557, 571, 582, 603, 609, 615, 616, 622, 636, 636, 640, 644, 652], "ζ = 1/2": [150, 150, 158, 158, 168, 168, 170, 170, 186, 186, 188, 188, 196, 196, 206, 206, 227, 227, 233, 233, 244, 244, 247, 247, 275, 275, 290, 290, 307, 307, 314, 314, 318, 318, 330, 330, 332, 332, 340, 340, 352, 352, 354, 354, 371, 371, 377, 377, 384, 384, 399, 399, 407, 407, 432, 432, 443, 443, 459, 459, 474, 474, 485, 485, 492, 492, 530, 530, 538, 538, 565, 565, 586, 586, 595, 595, 605, 605, 605, 605, 621, 621, 630, 630]}, "(0, 0, ζ)": {"ζ = 0": [0, 0, 0, 98, 113, 119, 124, 124, 126, 129, 138, 147, 154, 158, 165, 165, 167, 174, 177, 180, 181, 181, 210, 213, 218, 231, 247, 270, 274, 282, 284, 291, 299, 303, 306, 314, 321, 321, 322, 323, 332, 342, 344, 344, 345, 352, 355, 365, 372, 374, 377, 381, 390, 391, 395, 403, 425, 435, 435, 445, 447, 450, 450, 452, 468, 475, 483, 484, 496, 503, 556, 567, 575, 582, 608, 616, 636, 642, 643, 645, 654, 669, 679, 679], "ζ = 1/4*": [33, 34, 60, 89, 94, 113, 125, 132, 134, 139, 140, 143, 155, 155, 158, 164, 166, 172, 175, 175, 178, 180, 193, 214, 231, 245, 246, 265, 273, 275, 290, 292, 298, 299, 304, 313, 316, 322, 323, 331, 332, 341, 344, 344, 346, 350, 359, 366, 371, 375, 376, 378, 396, 398, 399, 408, 423, 424, 436, 437, 437, 450, 455, 463, 471, 474, 481, 489, 492, 502, 558, 570, 571, 581, 610, 615, 637, 643, 643, 644, 656, 666, 679, 679], "ζ = 1/2": [64, 64, 65, 65, 117, 117, 118, 118, 139, 139, 143, 143, 149, 149, 157, 157, 163, 163, 168, 168, 179, 179, 212, 212, 237, 237, 264, 264, 269, 269, 288, 288, 296, 296, 308, 308, 322, 322, 327, 327, 337, 337, 344, 344, 348, 348, 368, 368, 368, 368, 376, 376, 404, 404, 408, 408, 421, 421, 425, 425, 442, 442, 464, 464, 476, 476, 481, 481, 496, 496, 564, 564, 576, 576, 612, 612, 640, 640, 644, 644, 661, 661, 679, 679]}}, "density_of_states": {"bin_width_cm-1": 40, "percent_of_modes": [0, 1, 2, 7, 10, 7, 7, 10, 9, 9, 7, 7, 5, 4, 4, 8, 3]}, "mean_frequency_cm-1": 360, "mean_frequency_by_element_cm-1": {"Ca": 254, "Ga": 231, "O": 452}, "debye_temperature_of_the_mean_frequency_K": 691, "widest_gap_cm-1": 0, "zero_point_energy_meV_per_atom": 67.0, "vibrational_free_energy_meV_per_atom": {"50 K": 67, "100 K": 66, "200 K": 59, "298 K": 45, "600 K": -34, "1000 K": -194}, "vibrational_entropy_J_per_K_mol_atoms": {"50 K": 0.5, "100 K": 3.0, "200 K": 10.3, "298 K": 17.1, "600 K": 32.2, "1000 K": 44.4}, "isochoric_heat_capacity_J_per_K_mol_atoms": {"50 K": 1.5, "100 K": 6.4, "200 K": 14.9, "298 K": 19.2, "600 K": 23.2, "1000 K": 24.3}, "isochoric_specific_heat_at_298_K_J_per_g_K": 0.551, "mean_on_site_force_constant_N_per_m": {"Ca": 169, "Ga": 263, "O": 207}, "rms_displacement_along_one_axis_at_298_K_Å": {"Ca": 0.067, "Ga": 0.059, "O": 0.066}, "rms_displacement_along_one_axis_at_0_K_Å": {"Ca": 0.043, "Ga": 0.035, "O": 0.051}, "rms_displacement_by_axis_at_298_K_Å": {"Ca": {"a": 0.068, "b": 0.062, "c": 0.072}, "Ga": {"a": 0.062, "b": 0.058, "c": 0.058}, "O": {"a": 0.068, "b": 0.065, "c": 0.067}}}, "ground_state": {"method": "r²SCAN", "program": "dft", "energy_above_hull_meV_per_atom": 8, "magnetic_order": "none"}, "notes_on_the_results": {"notes": ["The optical frequencies at Γ are without the shift of the longitudinal modes, which takes none above the highest.", "The zone's boundary is listed only where a wave doubles the cell. The softest mode there has 62% of its kinetic energy on Ga, 22% on O and 15% on Ca, and moves the atoms mostly along b. Ga moves furthest.", "The spectrum has no gap wider than 6 cm⁻¹.", "The remaining notes are on the crystal's structure and ground state.", "The crystal lies 8 meV per atom above another structure of this formula, a measured one (COD 2002270) in space group Pna2_1."]}, "run_times": {"this_property": ["r²SCAN single point (28 atoms, 64 k-points): 31 s on 4 vCPUs (AMD EPYC).", "r²SCAN single point, 157 runs: from 12 s (28 atoms, 64 k-points) to 1.7 min (112 atoms, 16 k-points) on 16 vCPUs (AMD EPYC), summing to 1.8 h.", "r²SCAN DFPT permittivity and Born charges with their ground state (28 atoms, 40 k-points, further k-points of its own for the field's response): 25 s on 16 vCPUs (AMD EPYC).", "phonopy, phonon spectrum and thermal properties from given force constants (28 atoms): 6 s on 4 vCPUs (AMD EPYC).", "phonopy, phonon density of states from given force constants (28 atoms): 3 s on 4 vCPUs (AMD EPYC).", "phonopy, phonon dispersion from given force constants (28 atoms): 2 s on 4 vCPUs (AMD EPYC).", "Together these used 28 vCPU-hours."]}}